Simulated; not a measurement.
{"formula": "Ba2MoO3F4", "space_group": "Cc", "property": "Seebeck coefficient against doping and temperature", "of": {"carriers": "electrons"}, "method": {"name": "Boltzmann equation at a constant relaxation time, on r²SCAN's bands with spin–orbit coupling", "program": "The DFT code and BoltzTraP2 26.3.1", "known_error": "In our only tests with gaps over 1 eV in r²SCAN, on three oxides and TiCoSb, whose gaps reach 2.2 eV, it fell short of all 14 measured coefficients, typically by a third."}, "notes": ["BoltzTraP2 interpolated the bands from 156 k-points that symmetry leaves distinct, and misses further points near the edges by about 1 meV.", "Each mass is that of one parabolic band with as many electrons and the same conductivity or Seebeck coefficient.", "While one sign of carrier conducts, the coefficient depends on how the relaxation time changes with energy, and not on its length. The second set of values has scattering in proportion to the density of states, which in doped crystals missed measurements by more, nearly always falling short, and sometimes had the wrong sign.", "Doping only moves the Fermi level in the static crystal's bands, which is crude at 10²¹ per cm³. Phonon drag and polarons are left out, and whether the crystal can be so doped or so heated isn't calculated.", "The remaining notes are on the crystal's structure and ground state.", "In a wide-gap oxide of Ti, V, Nb, Ta, Mo or W, the gap in r²SCAN is typically 0 to 15% below the measured edge of absorption, by our tests."], "caution": "Some of these results are doubtful; see the notes after them.", "values": {"net_doping_per_cm3": [1e+18, 1e+19, 1e+20, 1e+21], "seebeck_coefficient_microvolt_per_K": {"300 K": [-700, -502, -304, -109], "600 K": [-759, -560, -362, -165], "900 K": [-792, -594, -395, -198]}, "seebeck_coefficient_with_scattering_by_density_of_states_microvolt_per_K": {"300 K": [-685, -487, -295, -126], "600 K": [-755, -556, -358, -159], "900 K": [-783, -585, -386, -186]}, "seebeck_coefficient_by_axis_microvolt_per_K": {"best conducting": {"300 K": [-704, -506, -308, -112], "600 K": [-762, -563, -365, -167], "900 K": [-794, -596, -397, -199]}, "second": {"300 K": [-648, -449, -250, -44], "600 K": [-698, -500, -301, -105], "900 K": [-735, -537, -338, -143]}, "third": {"300 K": [-647, -449, -250, -45], "600 K": [-701, -502, -304, -109], "900 K": [-743, -544, -347, -155]}}, "conductivity_over_relaxation_time_1e18_per_ohm_m_s": {"300 K": [0.01, 0.1, 1.0, 9.4], "600 K": [0.0092, 0.092, 0.91, 8.7], "900 K": [0.0084, 0.084, 0.84, 8.1]}, "conductivity_over_relaxation_time_by_axis_1e18_per_ohm_m_s": {"best conducting": {"300 K": [0.028, 0.28, 2.8, 27], "600 K": [0.026, 0.26, 2.6, 25], "900 K": [0.024, 0.24, 2.4, 23]}, "second": {"300 K": [0.0011, 0.011, 0.11, 0.63], "600 K": [0.00064, 0.0064, 0.062, 0.44], "900 K": [0.00044, 0.0044, 0.043, 0.35]}, "third": {"300 K": [0.0011, 0.01, 0.1, 0.59], "600 K": [0.00061, 0.006, 0.059, 0.43], "900 K": [0.00043, 0.0043, 0.042, 0.34]}}, "fermi_level_above_the_conduction_band_bottom_eV": {"300 K": [-0.15, -0.09, -0.03, 0.06], "600 K": [-0.35, -0.23, -0.11, 0.04], "900 K": [-0.56, -0.38, -0.2, 0.0]}, "conductivity_mass_in_electron_masses": {"300 K": [2.8, 2.8, 2.8, 3.0], "600 K": [3.1, 3.1, 3.1, 3.2], "900 K": [3.3, 3.3, 3.4, 3.5]}, "seebeck_mass_in_electron_masses": {"300 K": [5.0, 5.0, 4.9, 4.0], "600 K": [3.9, 3.9, 3.9, 3.5], "900 K": [3.4, 3.4, 3.3, 3.1]}, "highest_power_factor_over_relaxation_time_1e10_W_per_m_K2_s": {"300 K": 14, "600 K": 24, "900 K": 31}, "doping_at_that_power_factor_per_cm3": {"300 K": 5e+20, "600 K": 9e+20, "900 K": 1e+21}, "seebeck_coefficient_at_that_power_factor_microvolt_per_K": {"300 K": -174, "600 K": -175, "900 K": -198}, "gap_of_these_bands_eV": 3.63}, "structure": {"cell": {"a": 11.421, "b": 9.428, "c": 7.198, "beta": 126.12}, "sites": [["Ba", "4a", 0, 0.1163, 0], ["Ba", "4a", 0.2072, 0.3214, 0.6803], ["Mo", "4a", 0.3839, 0.0343, 0.5581], ["O", "4a", 0.0587, 0.4085, 0.1787], ["O", "4a", 0.2834, 0.1823, 0.394], ["O", "4a", 0.3688, 0.061, 0.795], ["F", "4a", 0.0011, 0.1519, 0.3771], ["F", "4a", 0.1858, 0.0817, 0.8896], ["F", "4a", 0.3176, 0.464, 0.059], ["F", "4a", 0.4613, 0.1675, 0.1899]], "relaxed_in": "r²SCAN", "starting_structure": "a calculated one from the Materials Project"}, "ground_state": {"method": "r²SCAN", "program": "dft", "energy_above_hull_meV_per_atom": 0, "magnetic_order": "none"}, "notes_on_the_results": {"notes": ["The bands have a gap of 3.63 eV, against a gap of 3.64 eV without spin–orbit coupling.", "Within 0.3 eV of their bottom, the conduction bands have minima at the zone-boundary point k = (0, 1, 0) (one valley) and at the zone-boundary point k = (0, 1, 0) (one valley, 0.19 eV higher). Here k is in the reciprocal axes of the conventional cell. Valleys with a barrier of under 15 meV between them count as one.", "The values without an axis are for grains of all orientations side by side. In so low a symmetry the axes are the conductivity's principal ones, which are found anew at each doping and temperature. It can conduct under 5% as well along the second and along the third as it does at best, so the coefficient there is of little use.", "The highest power factor is sought among the dopings of 10¹⁷ to 10²¹ per cm³ that give the coefficient the carriers' own sign, and leave the Fermi level within 0.5 eV of the gap. At 900 K it is still rising at one of those limits."]}, "run_times": {"this_property": ["r²SCAN+SOC single point with band energies, 2 runs (20 atoms, 32 k-points): 49 s (bands at 44 k-points) and 59 s (bands at 144 k-points) on 16 vCPUs.", "BoltzTraP2, band interpolation and Boltzmann transport (20 atoms, 48 bands, 156 irreducible k-points): 10 s on 4 vCPUs (AMD EPYC).", "BoltzTraP2, band interpolation and search for valleys (20 atoms, 48 bands, 156 irreducible k-points): 3 s on 4 vCPUs (AMD EPYC).", "Together these used 30 vCPU-minutes."]}}